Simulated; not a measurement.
{"formula": "NaCu2ZrCl8", "space_group": "P-1", "property": "magnetic ground state among collinear orders", "method": {"name": "r²SCAN+U+rVV10 (U = 3 eV on Cu)", "program": "dft", "known_error": "It can choose the wrong order, or give one to a crystal that really has none, and on three antiferromagnets of divalent Cu in our tests, r²SCAN with a U made the strongest coupling 1.3 to 1.9 times the measured one. Its competing phases and elements may have used any of our builds. Put on one zero, their energies agreed within 0.13 meV per atom in nine of ten, but about one magnetic run in fifty ended in another state."}, "notes": ["The moments are spins alone, and a site's is that within a sphere whose radius is about 0.4 of its atom's shortest bond.", "A label such as Cl4 counts that element's sites, in the structure's order.", "In our tests on five chlorides and bromides, the gap in r²SCAN with a U was up to 1.5 eV too narrow."], "caution": "Some of these results are doubtful; see the notes after them.", "values": {"magnetic_order": "ferromagnetic", "kind_of_order_is_decided_in_this_method": false, "net_moment_μB_per_formula_unit": 1.0, "magnetisation_T": 0.041, "site_moments_μB": {"Cu": 0.33, "Cl4": 0.1}, "list_of_orders": [{"order": "parallel spins", "energy_meV_per_magnetic_atom": 0}, {"order": "spins opposed in none of the Cu–Cu pairs at 2.95 Å, none at 5.54 Å, none at 5.91 Å and all at 5.98 Å", "energy_meV_per_magnetic_atom": 0.0}, {"order": "spins opposed in none of the Cu–Cu pairs at 2.95 Å, all at 5.54 Å, none at 5.91 Å and all at 5.98 Å", "energy_meV_per_magnetic_atom": 0.0}, {"order": "spins opposed in none of the Cu–Cu pairs at 2.95 Å, all at 5.54 Å, none at 5.91 Å and none at 5.98 Å", "energy_meV_per_magnetic_atom": 0.2}, {"order": "spins opposed in all of the Cu–Cu pairs at 2.95 Å, none at 5.54 Å, none at 5.91 Å and all at 5.98 Å", "energy_meV_per_magnetic_atom": 92}]}, "structure": {"cell": {"a": 6.152, "b": 6.391, "c": 7.92, "alpha": 108.72, "beta": 89.19, "gamma": 103.68}, "sites": [["Na", "1a", 0, 0, 0], ["Cu", "2i", 0.5377, 0.3486, 0.8229], ["Zr", "1b", 0, 0, 0.5], ["Cl", "2i", 0.0984, 0.741, 0.2109], ["Cl", "2i", 0.1107, 0.7788, 0.6674], ["Cl", "2i", 0.3875, 0.2467, 0.54], ["Cl", "2i", 0.4383, 0.27, 0.0716]], "relaxed_in": "r²SCAN+U+rVV10 (U = 3 eV on Cu)", "starting_structure": "a calculated one from the Alexandria database"}, "ground_state": {"method": "r²SCAN+U+rVV10", "program": "dft", "energy_above_hull_meV_per_atom": 35}, "notes_on_the_results": {"notes": ["By their coarse meshes of k-points, the list's energies can be several meV off.", "The crystal's relaxation moved far from the starting structure.", "The crystal's strongest bonds, judged by their lengths, formed layers before its relaxation, and now form a three-dimensional network.", "The magnetic order is undecided, since the lowest states are too close to rank with confidence. One of them has opposed spins and no net moment, and the values are for another.", "This is the lowest state found from 23 collinear starts. The list's distances and energies, per Cu, are from rougher runs with fewer k-points, on the structure relaxed from parallel spins. With the full k-points, and relaxed only where that promised a gain, the best other state lies within 0.1 meV per Cu of it. The gap depends on the order: in r²SCAN+U+rVV10 and on the same k-points, another state, with opposed spins and no net moment, has a gap that is 0.10 eV wider. In the rougher runs, an opposed order at +0.7 meV per Cu has a gap in r²SCAN+U+rVV10 that is 0.20 eV wider than parallel spins'. The list leaves out further states, from +0.7 up. In the list, the state at +92 is a metal.", "The electrons with a U may settle in several states, and this is the lowest that a search found in this cell."]}}